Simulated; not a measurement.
{"formula": "Cd5Te4S", "space_group": "R3m", "property": "Pockels effect", "method": {"name": "r²SCAN perturbation theory for χ⁽²⁾, the Raman tensors and the Born charges, and r²SCAN+rVV10 finite displacements for the vibrations at Γ, in a clamped cell at 0 K and at low optical frequency", "program": "The DFT code, with our own scripts for combining those by Veithen, Gonze and Ghosez's formula", "known_error": "In our tests on three crystals whose gaps in r²SCAN are under 1.5 eV, CdSe's r was 0.9 times the measured one, GaAs's 1.4 times, and CuCl's had the wrong sign."}, "notes": ["r is in Voigt's notation, with x along a and z along c. Symmetry gives the entries that aren't listed, and all change sign in the inverted crystal.", "Each largest value is over all polarisations of the light and directions of the field. The field's sense, which isn't given, is the one that makes r positive, and its parts' signs follow that.", "A field E changes the refractive index n by −n³rE/2.", "If spin–orbit coupling, which this response leaves out, makes the real gap narrower than r²SCAN's is without it, the electrons' response is probably larger, and if it closes or inverts the gap these values don't hold.", "The remaining notes are on the crystal's structure and ground state.", "Without spin–orbit coupling, a narrow gap in r²SCAN+rVV10 of a compound of Sb, Te, Hg or Tl can be too wide as well as too narrow.", "With spin–orbit coupling a gap in r²SCAN+rVV10 is usually too narrow, so it needn't be nearer the real one than the gap without."], "values": {"largest_r_pm_per_V": 6.13, "largest_n3r_pm_per_V": 121, "largest_n3r_over_the_permittivity_along_the_field_pm_per_V": 11.6, "of_the_largest_r": {"light_polarised": "along c", "field": "along c", "electrons_part_pm_per_V": 6.34, "ions_part_pm_per_V": -0.21, "clamped_permittivity_along_the_field": 10.4, "vibrations_that_give_most": [{"frequency_cm-1": 146, "part_pm_per_V": -0.64, "kinetic_energy": "53% on Te and 47% on Cd"}, {"frequency_cm-1": 272, "part_pm_per_V": 0.36, "kinetic_energy": "85% on S and 14% on Cd"}, {"frequency_cm-1": 152, "part_pm_per_V": 0.19, "kinetic_energy": "57% on Te and 43% on Cd"}]}, "r_pm_per_V": {"r33": 6.13, "r22": -3.6, "r13": -1.59, "r51": -1.5}, "electrons_parts_pm_per_V": {"r33": 6.34, "r22": -2.92, "r13": -1.01, "r51": -1.0}, "ions_parts_pm_per_V": {"r33": -0.21, "r22": -0.68, "r13": -0.58, "r51": -0.5}, "refractive_indices_for_light_polarised": {"across c": 2.696, "along c": 2.706}}, "structure": {"cell": {"a": 4.513, "c": 55.361}, "sites": [["Cd", "3a", 0, 0, 0], ["Cd", "3a", 0, 0, 0.1949], ["Cd", "3a", 0, 0, 0.3898], ["Cd", "3a", 0, 0, 0.5974], ["Cd", "3a", 0, 0, 0.7923], ["Te", "3a", 0, 0, 0.1441], ["Te", "3a", 0, 0, 0.5466], ["Te", "3a", 0, 0, 0.7416], ["Te", "3a", 0, 0, 0.949], ["S", "3a", 0, 0, 0.3441]], "relaxed_in": "r²SCAN+rVV10", "starting_structure": "a calculated one from the Materials Project"}, "ground_state": {"method": "r²SCAN+rVV10", "program": "dft", "energy_above_hull_meV_per_atom": 31, "magnetic_order": "none"}, "notes_on_the_results": {"notes": ["The electrons' response keeps r²SCAN's own gap, which is about 0.7 eV on its k-mesh, though a mesh can miss the band edges. The cell is clamped, as above its acoustic resonances, so the part that a piezoelectric strain adds is left out.", "The product n³r is largest for about the same light and field as r.", "The ratio of n³r to the clamped permittivity along the field is largest for about the same light and field as r."]}, "run_times": {"this_property": ["r²SCAN DFPT Raman tensors and χ⁽²⁾ with their ground state (10 atoms, 25 k-points, 675-point k-mesh for the density and further k-points of its own for the field's response): 13 min on 16 vCPUs (AMD EPYC).", "r²SCAN+rVV10 finite-difference Γ-point phonons with their ground state (10 atoms, 128 k-points): 2.3 min on 16 vCPUs (AMD EPYC).", "r²SCAN DFPT permittivity and Born charges with their ground state (10 atoms, 128 k-points, further k-points of its own for the field's response): 8.9 min on 4 vCPUs (Intel Xeon 6975P-C).", "Together these used 4.8 vCPU-hours."]}}